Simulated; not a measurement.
{"formula": "CaO", "space_group": "Cmcm", "property": "relaxed structure and formation energy", "method": {"name": "r²SCAN", "program": "dft", "known_error": "On oxides and halides in our tests, it missed measured formation enthalpies by 0.07 eV per atom and volumes by 1% on average. Its competing phases and elements may have used any of our builds. Put on one zero, their energies agreed within 0.13 meV per atom in nine of ten, but about one magnetic run in fifty ended in another state."}, "notes": ["A learned potential took the relaxation's first steps, and DFT finished it. No distortion of lower symmetry was looked for, except any that an order of spins or orbitals brings, so the crystal may be unstable against one.", "The hull is built from a list of measured and predicted phases of these elements, in the same method. Most of those were relaxed by a learned potential and then loosely by DFT, which in a few left the potential's cell as it was.", "A label such as Ca1 counts that element's sites, in the structure's order.", "The formation energy is relative to fcc Ca and O₂ molecules.", "The gap in r²SCAN is typically 20 to 30% too narrow, by our tests."], "structure": {"cell": {"a": 3.539, "b": 14.177, "c": 4.755}, "sites": [["Ca", "4c", 0, 0.0791, 0.25], ["Ca", "4c", 0, 0.3133, 0.25], ["O", "4c", 0, 0.6862, 0.25], ["O", "4c", 0, 0.9192, 0.25]], "relaxed_in": "r²SCAN", "before_relaxation": {"source": "a calculated one from the Open Quantum Materials Database", "space_group": "Cmcm", "cell": {"a": 3.53, "b": 14.123, "c": 4.751}, "sites": [["Ca", "4c", 0, 0.0788, 0.25], ["Ca", "4c", 0, 0.3134, 0.25], ["O", "4c", 0, 0.6858, 0.25], ["O", "4c", 0, 0.9193, 0.25]]}}, "values": {"formation_energy_eV_per_atom": -3.123, "energy_above_hull_meV_per_atom": 96, "cohesive_energy_eV_per_atom": 5.58, "band_gap_eV": 3.96, "gap_is_direct": true, "least_direct_gap_eV": 3.96, "density_g_per_cm3": 3.12, "volume_Å3_per_atom": 14.91, "magnetic_order": "none", "dimensions_of_bonding": 3, "is_polar": false, "nearest_neighbours_Å": {"Ca–O": 2.27}, "neighbours": {"Ca1": "5 O (1 at 2.27, 2 at 2.33 and 2 at 2.38 Å) [CaO₅ trigonal bipyramid]", "Ca2": "6 O (2 at 2.32, 2 at 2.38 and 2 at 2.53 Å) [CaO₆ octahedron, angles 86 to 99°]", "O1": "6 Ca (2 at 2.33, 2 at 2.38 and 2 at 2.53 Å)", "O2": "5 Ca (1 at 2.27, 2 at 2.32 and 2 at 2.38 Å)"}, "shortest_distances_of_other_pairs_Å": {"Ca–Ca": 3.27}, "lowest_mixture_of_other_formulas": [{"formula": "Ca3O2(O2)", "space_group": "Pnma", "share_of_atoms": 0.875, "formation_energy_eV_per_atom": -2.575, "structure_is_by_analogy": true}, {"formula": "Ca", "share_of_atoms": 0.125}], "energy_above_that_mixture_meV_per_atom": -869}, "measured": ["Measured on CaO (Fm-3m): band gap 7.0 eV.", "Measured on CaO (Fm-3m): band gap 6.9 eV (direct, from optical data).", "Measured on CaO (rock-salt, Fm-3m): band gap 7.09 eV.", "Measured on CaO (Fm-3m): cohesive energy 5.5 eV per atom (from formation heats).", "Measured on CaO (Fm-3m): cohesive energy 1062 kJ/mol (standard enthalpy of atomisation).", "Measured on CaO (Fm-3m): cohesive energy 1062.5 kJ/mol (298.15 K, enthalpy of atomisation at 298 K).", "Measured on CaO (phase not stated): density 3.35 g/cm³ (cubic).", "Measured on CaO (Fm-3m): density 3.35 g/cm³ (theoretical density).", "Measured on CaO (rock-salt, Fm-3m): formation enthalpy -151.9 kcal/mol (298 K).", "Measured on CaO (cubic, Fm-3m): formation enthalpy -634.9 kJ/mol (298 K).", "Measured on CaO (cubic, Fm-3m): formation enthalpy -635.1 kJ/mol (298 K).", "Measured on CaO (phase not stated): smallest direct gap 6.88 eV (2 K, at X).", "Measured on CaO (phase not stated): smallest direct gap 6.93 eV (85 K, from exciton states).", "Measured on CaO (Fm-3m): volume 13.94 Å³/atom (298 K, diffraction).", "Measured on CaO (Fm-3m): volume 13.95 Å³/atom (298 K, diffraction).", "Measured on CaO (Fm-3m): volume 13.92 Å³/atom (300 K, diffraction)."], "notes_on_the_results": {"notes": ["Through its 5 O, Ca1 shares edges with 7 Ca, and corners with 8 Ca (Ca–O–Ca 99 to 179°). Through its 6 O, Ca2 shares edges with 11 Ca, and corners with 6 Ca (Ca–O–Ca 130 to 180°).", "The crystal lies 96 meV per atom above another structure of this formula, a measured one (COD 9006712) in space group Fm-3m. That structure has a formation energy of −3.219 eV per atom and 13.8 Å³ per atom, and is listed with 2 atoms in its primitive cell. On its own mesh of k-points, that structure's gap is 4.2 eV in r²SCAN.", "No moments survive from a start with parallel spins.", "The band gap is direct, at Γ."]}, "run_times": {"relaxation_and_ground_state": ["The learned potential PET-MAD, first guess at the structure, which DFT may not use (8 atoms): 16 s on 4 vCPUs (AMD EPYC).", "r²SCAN single point, 2 runs (8 atoms): 8 s (360 k-points) and 10 s (80 k-points, spin-polarised) on 4 vCPUs (AMD EPYC).", "r²SCAN relaxation (8 atoms, 80 k-points, 4 steps): 8 s on 4 vCPUs (AMD EPYC).", "r²SCAN single point with band energies, 2 runs (8 atoms, 80 k-points): 7 s (bands at 4 k-points) and 13 s (bands at 118 k-points) on 4 vCPUs.", "Together these used 4.1 vCPU-minutes."]}}